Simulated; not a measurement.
{"formula": "KCu4AsS4", "space_group": "P2_1", "property": "self-trapping of a carrier as a small polaron", "of": {"carrier": "electron"}, "method": {"name": "r²SCAN supercell at one k-point, searched from several distortions in PBEsol, with the carrier's self-interaction avoided by taking its energy from an orbital of the distorted, neutral cell and its forces from a run with a twentieth of it, and corrected for the cell's size", "program": "VASP 6.6.1, with our DFT code for the permittivities, and pydefect 0.10.1 for the correction", "known_error": "In 34 cases in oxides and halides, of which only three were free holes, it agreed with measurement on whether a carrier traps itself."}, "notes": ["A starting distortion around a single atom was calculated for Cu and As, and for no other element. A lower state may have been missed, since the starting structures covered three of the four sites of Cu.", "The remaining notes are on the crystal's structure and ground state.", "r²SCAN puts Cu's and Ag's filled d levels too high, so such a compound's gap is typically 0.6 to 1.1 eV too narrow, and can close."], "structure": {"cell": {"a": 6.498, "b": 6.388, "c": 9.571, "beta": 102.97}, "sites": [["K", "2a", 0.1749, 0, 0.1363], ["Cu", "2a", 0.1347, 0.4907, 0.3889], ["Cu", "2a", 0.2065, 0.143, 0.5462], ["Cu", "2a", 0.4242, 0.1156, 0.8739], ["Cu", "2a", 0.48, 0.8543, 0.514], ["As", "2a", 0.3014, 0.6392, 0.7474], ["S", "2a", 0.0375, 0.4421, 0.6017], ["S", "2a", 0.1138, 0.9059, 0.8082], ["S", "2a", 0.3438, 0.4379, 0.9481], ["S", "2a", 0.4391, 0.622, 0.341]], "relaxed_in": "r²SCAN", "starting_structure": "a measured one from the Crystallography Open Database"}, "values": {"trapping_energy_eV": 0.0}, "ground_state": {"method": "r²SCAN", "program": "our DFT code", "energy_above_hull_meV_per_atom": 21, "magnetic_order": "none"}, "notes_on_the_results": {"notes": ["The supercell has 80 atoms, and its images lie 12.1 Å apart. In that cell, at one mean-value k-point, away from Γ, VASP relaxed five starting distortions with PBEsol, and then with r²SCAN the lowest that stayed localised and the likeliest that didn't. In r²SCAN, at that k-point, the undistorted cell's lowest empty orbital is 48% on Cu, 25% on S, 20% on As and 6% on K, counting only what lies within spheres about the atoms, which would miss much of it if it is s-like. The electron's level is the energy of the lowest empty orbital of the distorted, neutral cell.", "A localised electron is only metastable, and costs 0.02 eV more than a free one at the conduction-band bottom. So the trapping energy is given as 0, though that cost is within this method's error. Its level lies 0.71 eV below that edge, and the distortion costs 0.73 eV.", "26% of its orbital is on one As, with 21% on one S and 6% on one Cu nearby. The As's 3 bonds to S, of 2.24 to 2.32 Å, change by between −0.03 and +0.41 Å. The As moves 0.18 Å relative to those neighbours.", "These energies already include pydefect's correction for the cell's small size, mostly for the ions' polarisation beyond it. It lowers the electron's energy by 0.06 eV and deepens its level by 0.12 eV, but those parts depend on the supercell, and only the totals belong to the crystal. The correction uses a high-frequency permittivity of 6.6 to 8.1 by axis, and a static permittivity of 9.0 to 13.6 by axis."]}, "run_times": {"this_property": ["Our DFT code, r²SCAN single point (20 atoms, 24 k-points): 24 s on 4 vCPUs (AMD EPYC).", "Our DFT code, r²SCAN DFPT Γ-point phonons, permittivity and Born charges with their ground state (20 atoms, 60 k-points, further k-points of its own for the field's response): 3.3 min on 16 vCPUs (AMD EPYC).", "pydefect, finite-size charge corrections, 2 runs: 2 to 5 s each on 4 vCPUs (AMD EPYC)."]}}